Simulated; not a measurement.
{"formula": "Y5In3Al", "space_group": "P6_3/mcm", "property": "magnetic ground state among collinear orders", "method": {"name": "r²SCAN", "program": "dft", "known_error": "On metals with no moment on V to Ni or in an f shell in our tests, it told rightly whether a magnet has a net moment or is an antiferromagnet in 4 of 7, gave moments to 7 of 18 that have no magnetic order, and made weak magnets' moments several times too large. Its competing phases and elements may have used any of our builds. Put on one zero, their energies agreed within 0.13 meV per atom in nine of ten, but about one magnetic run in fifty ended in another state."}, "notes": ["The moments are spins alone, and a site's is that within a sphere whose radius is about 0.4 of its atom's shortest bond.", "A label such as Y1 counts that element's sites, in the structure's order.", "The polarisation is averaged over about 0.1 eV."], "caution": "Some of these results are doubtful; see the notes after them.", "structure": {"cell": {"a": 9.225, "c": 6.638}, "sites": [["Y", "4d", "1/3", "2/3", 0], ["Y", "6g", 0.2753, 0, 0.25], ["In", "6g", 0.6219, 0, 0.25], ["Al", "2b", 0, 0, 0]], "relaxed_in": "r²SCAN", "starting_structure": "a calculated one from the Alexandria database"}, "values": {"magnetic_order": "ferromagnetic", "kind_of_order_is_decided_in_this_method": true, "net_moment_μB_per_formula_unit": 0.81, "magnetisation_T": 0.039, "site_moments_μB": {"Y1": 0.12, "Y2": 0.05}, "spin_polarisation_at_fermi_level_percent": 22, "list_of_orders": [{"order": "parallel spins", "energy_meV_per_magnetic_atom": 0}, {"order": "no moments", "energy_meV_per_magnetic_atom": 7.2}]}, "ground_state": {"method": "r²SCAN", "program": "dft", "energy_above_hull_meV_per_atom": 46}, "notes_on_the_results": {"notes": ["By their coarse meshes of k-points, the list's energies can be several meV off.", "DFT often gives a metal weak moments that the real one lacks, so this one's may not be real.", "This is the lowest state found from seven collinear starts. The list's distances and energies, per magnetic atom, are from rougher runs with fewer k-points, on the structure relaxed from parallel spins. With the full k-points, and relaxed only where that promised a gain, the best other state lies 8.3 meV per magnetic atom higher. The atoms that count as magnetic here are 2/5 of the Y."]}}